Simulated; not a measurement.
{"formula": "Ba2LaRhO6", "space_group": "C2/m", "property": "Bader charges", "method": {"name": "r²SCAN, with Bader's analysis of the density", "program": "our DFT code", "known_error": "In our tests on over 100 crystals, our DFT code's and VASP's mean charges of an element differed by 0.01 e in the median, and by about 0.3 e at most, in perchlorates, where our DFT code's match a calculation with all the electrons."}, "notes": ["A Bader charge is not an oxidation state: in a salt it's usually smaller, and in an alloy it also counts how the atoms share the space.", "Our own script averages the atoms' charges, and gives any maximum of the density on a bond between two like atoms of a non-metal or metalloid to those atoms.", "Electrons between the atoms, as in an electride, count as an atom's unless the density has a maximum there.", "The remaining notes are on the crystal's structure and ground state.", "Without a U, r²SCAN can turn an insulating oxide or halide with moments into a metal.", "r²SCAN can give a metal moments that are too large, or that the real one lacks, and can choose the wrong order."], "caution": "The crystal's structure or ground state is in some doubt; see the notes after the results.", "values": {"mean_charges_e": {"Ba": 1.58, "La": 2.05, "Rh": 1.85, "O": -1.18}, "mean_basin_volumes_Å3": {"Ba": 23.5, "La": 17.2, "Rh": 10.0, "O": 13.6}}, "structure": {"cell": {"a": 10.439, "b": 6.014, "c": 6.089, "beta": 125.3}, "sites": [["Ba", "4i", 0.2477, 0, 0.7453], ["La", "2a", 0, 0, 0], ["Rh", "2d", 0, 0.5, 0.5], ["O", "4i", 0.2734, 0, 0.2268], ["O", "8j", 0.0244, 0.2703, 0.2983]], "relaxed_in": "r²SCAN", "starting_structure": "a calculated one from the Open Quantum Materials Database"}, "ground_state": {"method": "r²SCAN", "program": "our DFT code", "energy_above_hull_meV_per_atom": 0, "magnetic_order": "ferromagnetic"}, "notes_on_the_results": {"notes": ["The remaining notes are on the crystal's structure and ground state.", "The crystal's relaxation began in space group P4/mnc with 20 atoms in the primitive cell, and didn't keep that symmetry.", "The ground state leaves out spin–orbit coupling, which is strong on Rh, and can change or remove the moments, and with them the order and any gap."]}, "run_times": {"this_property": ["Our DFT code, r²SCAN single point with Bader charges (80 atoms, 64 k-points, spin-polarised): 12 min on 16 vCPUs (AMD EPYC)."]}}